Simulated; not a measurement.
{"formula": "MnAu6Ge", "space_group": "I4/mmm", "property": "optical response and colour of a metal", "method": {"name": "r²SCAN", "program": "dft", "known_error": "In our tests on 21 metals, its reflectance near 633 nm missed the measured one by 4 percentage points in the median, but by 19 to 28 in copper, TiN and AuAl₂, and in an earlier test by 38 in VN."}, "notes": ["The spectrum is that of independent particles, without local fields or spin–orbit coupling. The free electrons' damping isn't calculated, but taken as 0.1 eV. The transitions between bands are smeared by 0.1 eV, and their lifetimes, which would smooth peaks and dips, are left out.", "A reflectance is a flat surface's at normal incidence, and the colour is that of its mirror reflection in daylight. They and ε are means over polarisations. The film is free-standing and has that mean ε, and the sunlight is AM1.5G. The sphere is far smaller than the wavelength, and a value for a range is a mean over photon energy. The dip is the lowest clear local minimum from 390 to 750 nm, and its place is only rough.", "r²SCAN puts the filled d bands of Au too high, so any transitions from them begin too low, in a true metal by some tenths of an eV. These are the figures of the magnetic order that is given, and can change much with that order. The plasma energy and colour can be far off if the moments are false.", "The lowest plasmon is taken as the first energy at which ε₁ rises through zero with an ε₂ under 2, or under 5 if that zero is sharp.", "The remaining notes are on the crystal's structure and ground state.", "r²SCAN can give a metal moments that are too large, or that the real one lacks, and can choose the wrong order."], "values": {"unscreened_plasma_energy_of_free_electrons_eV": 5.87, "least_unscreened_plasma_energy_over_polarisations_eV": 5.06, "polarisation_of_plasmon_and_onset": "across c", "lowest_plasmon_eV": null, "interband_onset_eV": null, "reflectance_percent": {"450 nm": 54, "550 nm": 55, "633 nm": 63, "650 nm": 64}, "permittivity_at_633_nm": {"ε1": -8.8, "ε2": 16}, "dip_in_reflectance": {"wavelength_nm": 510, "reflectance_percent": 52}, "interband_ε2": {"0.5 eV": 74, "0.75 eV": 51, "1 eV": 44, "1.25 eV": 33, "1.5 eV": 22, "2 eV": 15, "3 eV": 15, "5 eV": 6.2}, "plasmonic_quality_−ε1/ε2_at_633_nm": 0.55, "colour_CIELAB": {"L*": 79, "a*": 6, "b*": 2, "C*": 6}, "sunlight_absorbed_by_an_opaque_piece_percent": 33, "daylight_through_a_10_nm_film_percent": 28, "width_of_hyperbolic_range_eV": 0.0, "absorption_of_a_small_sphere_in_water_um2_per_um3": {"400 to 700 nm": 16, "700 to 1350 nm": 4.0}, "mean_interband_ε2_from_800_to_2500_nm": 43}, "structure": {"cell": {"a": 4.92, "c": 11.586}, "sites": [["Mn", "2a", 0, 0, 0], ["Au", "4e", 0, 0, 0.2446], ["Au", "8g", 0, 0.5, 0.1218], ["Ge", "2b", 0, 0, 0.5]], "relaxed_in": "r²SCAN", "starting_structure": "a calculated one from the Alexandria database"}, "ground_state": {"method": "r²SCAN", "program": "dft", "energy_above_hull_meV_per_atom": 87, "magnetic_order": "ferromagnetic"}, "notes_on_the_results": {"notes": ["The free electrons' plasma energy is 5.87 eV (6.2 across c and 5.1 along c). The plasmon is given for light polarised across c, where the crystal conducts best. That polarisation's ε₁ first rises through zero at 10.23 eV, but with an ε₂ of 2.3 that is too damped to count as a plasmon. With such a loss a zero counts only if its width is under a fifth of its energy, and this one's width is more than that energy. That polarisation has no plasmon up to 24 eV.", "For light polarised across c, the ε₂ of the transitions between bands is already over 1 at 0.3 eV, the lowest energy that is looked at, so no onset is given.", "At 633 nm, depending on the polarisation, it reflects 61% across c and 67% along c, a contrast of 6 points.", "The absorption of a small sphere of it in water has no strong, clear peak between 0.5 and 5 eV, but rises to 81 μm² per μm³ by 5 eV. The sphere's plasmon needs ε₁ near −3.5 and a small ε₂."]}, "run_times": {"this_property": ["r²SCAN single point with independent-particle optics (8 atoms, 784 k-points, 392-point k-mesh for the optics, 123 bands, k·p interpolation between the k-points, spin-polarised): 2.6 min on 4 vCPUs (AMD EPYC)."]}}